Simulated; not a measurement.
{"step": "CH3CH(CH3)O* → CH3CHCH3* + O*", "face": "C54-TiSi₂(111)", "about": "Part of a network of reactions for the thermal atomic layer deposition of TiSi2 on itself. The slab was cut from the crystal at rev-vdW-DF2's lattice (a = 4.805, b = 8.267, c = 8.541 Å), and is 6.9 Å thick, with its lowest 42% of atoms held and Si outermost. In rev-vdW-DF2 it had the lowest surface energy of 26 endings of 9 low-index faces that aren't polar, each in its smallest cell, at chemical potentials midway between those of the film's equilibria with its two neighbouring solids. In rev-vdW-DF2's tests of this slab with Cl, CO and an adatom, a finer k-mesh than the energies' moved an energy of adsorption by up to 0.01 eV (1.1%), a wider cell (where the site was the same) by 0.006 eV (0.5%), and more held layers by 0.04 eV (3.5%), where the percentages are of those energies' mean size. The film is taken to be this form of the crystal, though it may grow in another, or be amorphous.", "method": "Plane-wave PAW DFT in our DFT code. rev-vdW-DF2 made the structures and vibrations, from starts that learned potentials proposed, and r²SCAN+rVV10, optB88-vdW and RPBE are single points on those structures. optB88-vdW is close kin to rev-vdW-DF2, so their agreement shows little, and RPBE has no dispersion, so it binds large fragments too weakly. A star marks what is adsorbed. Each fragment is alone in its cell on a clean face, where a film that grows is crowded and rough. Energies are electronic, with no zero-point energy unless they say so. The slab is Ti24Si48, with its lowest 30 atoms held, in a cell of 1.36 nm² by 25 Å, with a dipole correction. Its k-mesh is 2×2 shifted for structures and 3×3 for energies, which are extrapolated from a Gaussian smearing of 0.2 eV. Each energy had a search for lower electronic states. rev-vdW-DF2's also tested for a magnet, and the other methods have spin only where it found one. Wavenumbers are with the slab held still, so by the reduced mass the stretch of a bond to one of its atoms is too low, by up to about half where that atom is much the lighter. Reactants and products are each at their lowest found, and apart, from runs that aren't among those timed here. Atoms count as bonded within 1.22 times the sum of their covalent radii plus 0.1 Å, and hollows of different stacking aren't told apart.", "search": "The learned potential PET-MAD began 18 scans and 40 guesses with the bonds half made, and refined the lowest, which it also tried at 24 other places. Another learned potential climbed from 32 copies of the lowest tops. DFT tried 4 of the lowest paths, and a lower one may exist. Moves between sites and conformers are taken to be faster than the step. One calculator jumped between all these structures, which is the likely cause of any warning on its trajectory's energy.", "known_errors": ["Against 15 barriers of small molecules on Ru, Rh, Ir and NiAl, derived from measurements (three are those of functionals that match molecular beams, one of them RPBE), the mean absolute error was 0.41 eV (46% of the mean size) in rev-vdW-DF2, 0.50 (55%) in r²SCAN+rVV10, 0.35 (39%) in optB88-vdW and 0.16 (18%) in RPBE. On average rev-vdW-DF2 put the 7 from the gas 0.56 eV (77%) too low, the 5 splittings on the surface 0.29 eV (31%) too low and the 3 recombinations 0.28 eV (22%) too high. In rev-vdW-DF2, 29 differences between them of over 0.2 eV (0.87 on average) were 58% off, and 86% had the right sign. So rev-vdW-DF2 missed our pass mark (0.2 eV and 25%, with differences under 50% off and 85% right in sign). RPBE met it. Trends between faces are barely tested. No measured case had a halogen, a precursor or a large ligand, or was on Mo or a silicide.", "A random 162 steps were searched again on PET-MAD alone, about three times as hard and from another seed. In rev-vdW-DF2 its top was over 0.1 eV lower (about 14% of a typical barrier) in 24, and that much higher in 11. Only 10 of the lower ones were converged saddles that lead to the products, and those were at most 0.5 eV lower.", "As a test of the program alone, VASP made r²SCAN+rVV10 single points on the same structures for 1099 steps of smaller fragments without spin. Its barriers differed from our DFT code's by a mean 0.004 eV (0.6% of their mean size), and by at most 0.03."], "outcome": "The top is a saddle that was converged on DFT's forces, with a negative curvature along its mode. DFT relaxations from its two sides gave the structures before and after it. Those could stop at 0.05 eV/Å, so either may be a shelf and no true minimum.", "top_above_the_reactants_eV": {"rev-vdW-DF2": 1.03, "r²SCAN+rVV10": 1.08, "optB88-vdW": 0.97, "RPBE": 1.24, "range": "0.27 eV, 25% of their mean size (0.11 eV without RPBE)"}, "reaction_energy_eV": {"rev-vdW-DF2": -0.67, "r²SCAN+rVV10": -0.71, "optB88-vdW": -0.68, "RPBE": -0.61, "range": "0.10 eV, 15% of their mean size (0.04 eV without RPBE)", "signs": "agree"}, "rates": {"about": "By transition-state theory, at kT/h over the highest in free energy of the top and the two sides, with no tunnelling, diffusion or count of equivalent paths. Where two fragments meet, a constant is per site, and is to be multiplied by both coverages. The adsorbate's atoms vibrate harmonically on a rigid slab, with imaginary modes and those under 50 cm⁻¹ raised to that, which understates the entropy of what is loosely bound.", "°C": [200, 300, 400], "forward": {"rev-vdW-DF2_zero_point_change_to_the_top_eV": -0.13, "rev-vdW-DF2_prefactor_over_the_top_at_300_°C_per_s": "1.8e+13", "log10_rate_constant_per_s": {"rev-vdW-DF2": [3.6, 5.4, 6.6], "r²SCAN+rVV10": [3.0, 4.9, 6.2], "optB88-vdW": [4.3, 5.9, 7.1], "RPBE": [1.3, 3.5, 5.0], "range": [3.0, 2.4, 2.1], "range_without_RPBE": [1.3, 1.0, 0.9]}}, "backward": {"rev-vdW-DF2_zero_point_change_to_the_top_eV": -0.07, "rev-vdW-DF2_prefactor_over_the_top_at_300_°C_per_s": "3.6e+13", "log10_rate_constant_per_s": {"rev-vdW-DF2": [-3.9, -0.8, 1.4], "r²SCAN+rVV10": [-4.9, -1.6, 0.7], "optB88-vdW": [-3.4, -0.3, 1.8], "RPBE": [-5.5, -2.1, 0.3], "range": [2.1, 1.8, 1.5], "range_without_RPBE": [1.5, 1.3, 1.1]}}}, "in_rev-vdW-DF2": {"apart": {"CH3CH(CH3)O*": "O to 1 Si and 1 Ti", "CH3CHCH3*": "C to 1 Si", "O*": "O to 1 Si and 1 Ti"}, "along_the_path": {"before": {"eV_against_the_top_on_the_structures_mesh": -0.84, "parting_C5–O11_Å": 1.46, "bonded": "O to 1 Si and 1 Ti"}, "top": {"eV_against_the_top_on_the_structures_mesh": 0.0, "parting_C5–O11_Å": 2.31, "bonded": "O to 1 Si and 2 Ti"}, "after": {"eV_against_the_top_on_the_structures_mesh": -1.54, "parting_C5–O11_Å": 3.6, "bonded": "C to 1 Si; O to 1 Si and 2 Ti"}}, "at_the_top": {"bonds_to_the_slab_Å": {"O11–Si(s)": [1.7], "O11–Ti(s)": [2.06, 2.19]}, "own_bonds_Å": {"C1–C5": 1.47, "C5–C7": 1.47}, "bader_charge_e": -1.14, "bader_charges_e": {"C1": 0.01, "C5": 0.04, "C7": 0.01, "O11": -1.42}, "work_function_eV": {"clean": 4.68, "with_it": 4.04}, "d_band_centre_of_the_bonded_atoms_when_clean_eV": 1.08, "moment_of_the_cell_μB": 0.3, "largest_move_of_a_slab_atom_Å": 0.55, "wavenumbers_cm-1": "192i 60 73 76 111 161 163 188 289 387 403 565 746 830 868 919 1011 1147 1159 1316 1329 1342 1384 1401 1415 1442 2780 2867 2911 2916 2995 3013 3051", "structure_Å": "C1 0.00 0.00 2.61; H2 -0.86 -0.35 2.00; H3 -0.34 -0.06 3.66; H4 0.85 -0.69 2.50; C5 0.36 1.39 2.29; H6 -0.46 2.10 2.15; C7 1.70 1.95 2.50; H8 2.11 2.36 1.55; H9 2.42 1.21 2.88; H10 1.66 2.82 3.19; O11 0.32 1.21 -0.02; Ti(s) 1.43 2.10 -1.67; Ti(s) -1.48 1.41 -0.99; Si(s) 0.49 -0.32 -0.74"}}, "run_times": ["a search for a fragment's poses with the learned potential PET-MAD (83 atoms): 408 s on 16 vCPUs (AMD EPYC).", "a search for a step's saddles with the learned potential PET-MAD (83 atoms): 1,500 s on 16 vCPUs (Intel Xeon).", "rev-vdW-DF2 search for a saddle and its ends in our DFT code, with the learned potential PET-MAD choosing the steps, 3 runs (83 atoms): 543 to 2,123 s each on 16 vCPUs (AMD EPYC, Intel Xeon).", "rev-vdW-DF2 relaxation of a slab in our DFT code (72 atoms): 25 s on 16 vCPUs (AMD EPYC).", "rev-vdW-DF2 single point on a slab in our DFT code, with a search for lower electronic states, 4 runs (72 to 83 atoms): 14 to 337 s each on 16 vCPUs (AMD EPYC).", "r²SCAN+rVV10 single point on a slab in our DFT code, with a search for lower electronic states, 3 runs (72 to 83 atoms): 85 to 997 s each on 16 vCPUs (AMD EPYC, Intel Xeon).", "optB88-vdW single point on a slab in our DFT code, with a search for lower electronic states, 3 runs (72 to 83 atoms): 27 to 245 s each on 16 vCPUs (AMD EPYC).", "RPBE single point on a slab in our DFT code, with a search for lower electronic states, 3 runs (72 to 83 atoms): 19 to 310 s each on 16 vCPUs (AMD EPYC, Intel Xeon).", "searches for saddles and their ends with a learned potential, and not DFT (83 atoms): 8 s on one shared H100.", "rev-vdW-DF2 force constants of an adsorbate by finite differences in our DFT code, 4 runs (83 atoms): 415 to 786 s each on 16 vCPUs (AMD EPYC, Intel Xeon)."]}